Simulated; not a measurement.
{"formula": "Ba3In2As4", "space_group": "C2/c", "property": "lattice thermal conductivity", "of": {"temperature_K": 300}, "method": {"name": "the phonons' Boltzmann equation with three-phonon, four-phonon and isotope scattering, and wave-like tunnelling between branches, on forces from r²SCAN+rVV10", "program": "The DFT code, phono3py 4.13 and FourPhonon 1.3, with our own scripts for the force constants", "known_error": "In our test of r²SCAN near 300 K on 44 crystals that are bonded in three dimensions, it lay typically 13% above single crystals' measured values and 50% above polycrystals', and one in ten was off by a factor of 2."}, "notes": ["The crystal is taken as perfectly ordered, and any mixing of its elements on one kind of site, as in a solid solution, would usually lower the conductivity, and greatly if their masses differ widely.", "The conductivity is a mean over directions, for the perfect lattice as it is at 0 K, whether or not that survives to this temperature.", "The force constants were fitted to the forces in 78 randomly displaced supercells, with Born charges found by perturbation theory with r²SCAN.", "The strongest bonds set the cubic forces' share, which says little of a loosely held atom.", "The carriers' medians are weighted by the heat that each mode carries, and that of the free path needn't be the product of the other two. These medians follow whichever modes still carry the heat, so more scattering can raise them.", "Branches are counted from the lowest at each wavevector.", "The phonons' mesh has 450 wavevectors, and a listed mode's share of the heat is that of all its equivalent wavevectors together. The modes nearest Γ also stand for the longer waves that the mesh misses, so their shares, and those of the lowest frequencies, depend on the mesh.", "Tunnelling between branches is in the conductivity, and is left out of the shares of the heat and of the medians.", "An element's sites are numbered in the order in which the structure lists them.", "Wavevectors q are in the reciprocal axes of the conventional cell.", "The remaining notes are on the crystal's structure and ground state.", "The gap in r²SCAN+rVV10 is typically 20 to 30% too narrow, by our tests."], "values": {"conductivity_W_per_m_K": 1.1, "conductivity_by_axis_W_per_m_K": {"a": 1.2, "b": 1.2, "c": 0.96}, "principal_conductivities_W_per_m_K": [0.92, 1.2, 1.3], "isotopically_pure_conductivity_W_per_m_K": 1.1, "conductivity_in_100_nm_grains_W_per_m_K": 0.82, "conductivity_by_axis_within_one_100_nm_grain_W_per_m_K": {"a": 0.84, "b": 0.9, "c": 0.71}, "frequency_below_which_heat_is_carried_in_100_nm_grains_cm-1": {"50%": 33, "90%": 93}, "percent_of_heat_by_the_lowest_three_branches_in_100_nm_grains": 59, "lattice_thermal_diffusivity_mm2_per_s": 0.91, "isochoric_heat_capacity_MJ_per_m3_K": 1.25, "heat_carriers": {"median_free_path_nm": 36, "median_speed_km_per_s": 1.9, "median_lifetime_ps": 17, "percent_of_heat_capacity_that_carries_half_the_heat": 0.46}, "frequency_below_which_heat_is_carried_cm-1": {"50%": 27, "90%": 79}, "percent_of_heat_by_frequency_cm-1": {"0 to 20": 32, "20 to 40": 39, "40 to 60": 10, "60 to 80": 9, "80 to 100": 4, "100 to 120": 2, "over 120": 4}, "percent_of_heat_by_branch": {"1": 21, "2": 29, "3": 22, "4": 2, "5": 2, "6": 1, "7 to 54": 23}, "modes_that_carry_the_most_heat": [{"branch": 1, "at": "q = (1/5, 0, 0)", "equivalent_wavevectors": 2, "frequency_cm-1": 9, "speed_km_per_s": 2.2, "lifetime_ps": 160, "percent_of_heat": 3.7}, {"branch": 2, "at": "q = (0, 0, 1/9)", "equivalent_wavevectors": 2, "frequency_cm-1": 10, "speed_km_per_s": 2.3, "lifetime_ps": 98, "percent_of_heat": 2.9}, {"branch": 2, "at": "q = (0, 1/5, 0)", "equivalent_wavevectors": 2, "frequency_cm-1": 12, "speed_km_per_s": 2.0, "lifetime_ps": 98, "percent_of_heat": 2.9}, {"branch": 3, "at": "q = (1/5, 0, 0)", "equivalent_wavevectors": 2, "frequency_cm-1": 18, "speed_km_per_s": 3.7, "lifetime_ps": 41, "percent_of_heat": 2.8}, {"branch": 3, "at": "q = (1/5, 1/5, 0)", "equivalent_wavevectors": 4, "frequency_cm-1": 29, "speed_km_per_s": 3.7, "lifetime_ps": 19, "percent_of_heat": 2.8}, {"branch": 3, "at": "q = (0, 1/5, 0)", "equivalent_wavevectors": 2, "frequency_cm-1": 25, "speed_km_per_s": 4.0, "lifetime_ps": 22, "percent_of_heat": 2.4}, {"branch": 3, "at": "q = (0, 1/5, 1/9)", "equivalent_wavevectors": 4, "frequency_cm-1": 29, "speed_km_per_s": 3.6, "lifetime_ps": 17, "percent_of_heat": 2.4}, {"branch": 2, "at": "q = (1/5, 0, 0)", "equivalent_wavevectors": 2, "frequency_cm-1": 9, "speed_km_per_s": 2.0, "lifetime_ps": 110, "percent_of_heat": 2.1}], "heat_capacity_weighted_anharmonic_linewidth_percent_of_frequency": 2.2, "cubic_forces_at_classical_thermal_displacements_percent_of_harmonic": 20, "four_phonon_percent_of_heat_carrying_phonons_scattering": 10, "tunnelling_percent_of_conductivity": 13}, "structure": {"cell": {"a": 14.335, "b": 11.154, "c": 7.217, "beta": 90.31}, "sites": [["Ba", "4e", 0, 0.0982, 0.25], ["Ba", "8f", 0.1232, 0.3716, 0.9581], ["In", "8f", 0.204, 0.1231, 0.5835], ["As", "8f", 0.114, 0.3266, 0.472], ["As", "8f", 0.1568, 0.0874, 0.9343]], "relaxed_in": "r²SCAN+rVV10", "starting_structure": "a calculated one from the Open Quantum Materials Database"}, "ground_state": {"method": "r²SCAN+rVV10", "program": "dft", "energy_above_hull_meV_per_atom": 0, "magnetic_order": "none"}, "notes_on_the_results": {"notes": ["The direction of the lowest principal value lies 20° from the normal to a and b.", "The conductivity would be 11% higher without four-phonon scattering, and unchanged in the relaxation-time approximation.", "Our own correction for the longest sound waves, which phono3py's mesh samples poorly, gives 14% of the conductivity.", "The grains' walls are taken to scatter every phonon. The conductivity in grains includes 0.15 W/(m K) of tunnelling, which was calculated again with the walls' scattering added to the modes' widths. The values by axis within one grain include tunnelling.", "Tunnelling isn't calculated again for the mean values without four-phonon scattering and with one isotope of each element, but is held at 0.15 W/(m K).", "By the fitted force constants, the lowest optical mode at Γ is 40 cm⁻¹, moving the atoms mostly along c, with 93% of its kinetic energy on Ba (88% on Ba2); and the lowest mode of the waves that double the cell, at q = (1/2, 1/2, 0), is 30 cm⁻¹, moving the atoms mostly along c, with 35% of its kinetic energy on As (21% on As2 and 14% on As1), 35% on Ba (21% on Ba1 and 13% on Ba2) and 31% on In. Under 40 cm⁻¹ the fit can be off by tens of cm⁻¹, and can hide a weak instability. A mode can be low because its atoms are heavy, so these shares needn't show which atom is held most loosely.", "A separate calculation of its harmonic spectrum, by frozen waves, found no imaginary mode at its own wavevectors."]}, "run_times": {"this_property": ["Drawing of randomly displaced supercells: 2 s on 4 vCPUs (AMD EPYC).", "r²SCAN+rVV10 single point, 82 runs: from 9 s (54 atoms, 4 k-points) to 61 s (90 atoms, 2×2×2 k-mesh) on 16 vCPUs, summing to 30 min.", "r²SCAN DFPT permittivity and Born charges with their ground state (18 atoms, 48 k-points, 150-point k-mesh for the density and further k-points of its own for the field's response): 3.8 min on 16 vCPUs (AMD EPYC).", "phono3py and FourPhonon, phonon Boltzmann transport with three-phonon scattering and randomly sampled four-phonon processes, after a fit of force constants to given forces (18 atoms, 450 three-phonon q-points): 6.8 min on 16 vCPUs (AMD EPYC).", "Together these used 11 vCPU-hours."]}}